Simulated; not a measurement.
{"material": "P4/nmm LaOCl(001) on Fm-3m Ni(110)", "what": "A dielectric film's permittivity, and the inverse capacitance of its ideal interface, calculated in r²SCAN+rVV10", "check_against_measurements": "The interface capacitance from this method failed its check against measurements, so it is only an ideal, abrupt interface's and shouldn't be taken for a real device's. On six measured capacitors it did worse than guessing, being about 60 m²/F too low for two of amorphous Al₂O₃, for which sapphire stood in, and from 7 too low to 9 too high for the others. The permittivities were far better than guessing, but also missed the bars that were set beforehand: the static one through a few crystals with soft modes, and the electronic one narrowly.", "cell": {"method": "Both lattices are from r²SCAN+rVV10 in VASP, and the electrode is strained to fit the film. This is the pair's smallest fit, whose faces needn't be those that would grow. The learned potential PET-MAD, with D3's dispersion, relaxed 32 placings and chose the endings and how the two lie. The potential has no spin, so it held the electrode rigid, with stand-ins for any Fe or Co. r²SCAN+rVV10 in our DFT code then relaxed the stack to 0.01 eV/Å, within any symmetry that it nearly had, and with the electrode's last 3 Å held where that potential left it. In DFT the electrode started as a ferromagnet. It wasn't searched for unstable modes, and nothing tests whether the two would react.", "film": {"bulk_lattice_lengths_A": [4.099, 4.099, 6.889], "atoms": 90, "thickness_between_outer_atoms_A": 32.8, "plane_at_the_interface_before_relaxing": "3 Cl"}, "electrode": {"bulk_lattice_lengths_A": [3.469, 3.469, 3.469], "atoms": 48, "thickness_between_outer_atoms_A": 8.6, "plane_at_the_interface_before_relaxing": "6 Ni", "strain_in_the_plane": "+2.3% and −3.5%"}, "shortest_distance_across": "2.32 Å, from the electrode's Ni to the film's Cl"}, "definitions": "The permittivity is along the film's normal. For a film of thickness t, 1/C per area is t/(ε ε₀) plus this one interface's inverse capacitance, and a capacitor's other interface adds its own. t counts from where the film would begin if all its atoms had the density of its middle, and each Å by which that plane is moved into the film adds 11.29/ε m²/F. A negative value only means that the film acts thinner than t. The added oxide thickness is the same quantity in Å of SiO₂. The electrode's imperfect screening is included. A small part of that, the Fermi level's rise within its bands, was worked out from its levels outside the program. Here t counts from 1.07 Å above the electrode's highest atom. Our DFT code's own output counts t from the input's dielectric_boundary, midway between the two sides, and lacks that small part, so it prints another value.", "with_relaxed_ions": {"method": "r²SCAN+rVV10, on 6×2 k-points with 0.15 eV of Gaussian smearing. A charged sheet over the film draws in 3×10¹² electrons per cm², and the values come from a straight line through the potential's change in the film. The ions relax in its field, at 0 K, with the film free along its normal and in shear but clamped in its plane. Constant forces cancel those that the first relaxation left.", "program": "Our DFT code (PAW, 500 eV)", "known_error": "The permittivity was a median of 4% from measurements at room temperature, on 39 crystals, but four of the five measured above 30 came out 18 to 110% too high. The inverse capacitance failed its check, and in trials on about 40 stacks a thicker film, a tighter relaxation or an electrode's finer k-mesh moved it by up to 0.8 m²/F, but for one that then fell into another structure.", "moment_of_the_cell_bohr_magnetons": 36.8, "errors_from_the_lines_bend_and_any_leak_alone": {"permittivity": 0.03, "inverse_capacitance_m2_per_F": 0.05}, "static_permittivity": 10.5, "inverse_interface_capacitance_m2_per_F": -0.5, "added_oxide_thickness_A": -0.2}, "with_frozen_ions": {"method": "r²SCAN+rVV10, on 6×2 k-points with 0.15 eV of Gaussian smearing. A charged sheet over the film draws in 3×10¹² electrons per cm², and the values come from a straight line through the potential's change in the film. The ions are frozen.", "program": "Our DFT code (PAW, 500 eV)", "known_error": "The permittivity was 5% too high on average, against 36 measured crystals. This inverse capacitance wasn't compared with measurements. A k-mesh twice as fine moved it by up to 0.3 m²/F on ten electrodes. VASP repeated it within 0.5 on five of the six stacks that had a value in both codes.", "moment_of_the_cell_bohr_magnetons": 36.8, "errors_from_the_lines_bend_and_any_leak_alone": {"permittivity": 0.002, "inverse_capacitance_m2_per_F": 0.03}, "electronic_permittivity": 3.95, "inverse_interface_capacitance_m2_per_F": -1.3, "added_oxide_thickness_A": -0.4}, "bulk_crystal": {"method": "The dielectric response of the film's bulk crystal in r²SCAN+rVV10, along the film's normal, at 0 K and in a fixed cell", "program": "our DFT code", "known_error": "Against measurements, the electronic value was 5% too high on average (41 crystals). The static one was a median of 5% off (43), but up to 60% too high where a mode is soft, and over three times too high in rutile.", "pressure_at_this_lattice_GPa": 0.2, "static_permittivity": 10.5, "electronic_permittivity": 3.95}, "structure": {"about": "As relaxed above. The first 90 atoms are the film's.", "cell_in_the_plane_A": [[4.099, 0.0], [0.0, 12.297]], "symbols": "Cl La O O La Cl Cl La O O La Cl Cl La O O La Cl Cl La O O La Cl Cl La O O La Cl Cl La O O La Cl Cl La O O La Cl Cl La O O La Cl Cl La O O La Cl Cl La O O La Cl Cl La O O La Cl Cl La O O La Cl Cl La O O La Cl Cl La O O La Cl Cl La O O La Cl Ni Ni Ni Ni Ni Ni Ni Ni Ni Ni Ni Ni Ni Ni Ni Ni Ni Ni Ni Ni Ni Ni Ni Ni Ni Ni Ni Ni Ni Ni Ni Ni Ni Ni Ni Ni Ni Ni Ni Ni Ni Ni Ni Ni Ni Ni Ni Ni", "positions_A": "2.06 0.00 49.36; 0.01 2.05 47.97; 0.01 0.00 46.75; 2.06 2.05 46.75; 2.06 0.00 45.54; 0.01 2.05 44.21; 2.06 0.00 42.40; 0.01 2.05 41.07; 0.01 0.00 39.85; 2.06 2.05 39.85; 2.06 0.00 38.64; 0.01 2.05 37.31; 2.06 0.00 35.50; 0.01 2.05 34.16; 0.01 0.00 32.95; 2.06 2.05 32.95; 2.06 0.00 31.74; 0.01 2.05 30.40; 2.06 0.00 28.59; 0.01 2.05 27.26; 0.01 0.00 26.05; 2.06 2.05 26.05; 2.06 0.00 24.84; 0.01 2.06 23.51; 2.06 0.00 21.72; 0.02 2.06 20.38; 0.01 12.29 19.23; 2.08 2.06 19.17; 2.06 12.29 17.98; 0.07 1.92 16.69; 2.06 4.10 49.36; 0.01 6.15 47.97; 0.01 4.10 46.75; 2.06 6.15 46.75; 2.06 4.10 45.54; 0.01 6.15 44.21; 2.06 4.10 42.40; 0.01 6.15 41.07; 0.01 4.10 39.85; 2.06 6.15 39.85; 2.06 4.10 38.64; 0.01 6.15 37.31; 2.06 4.10 35.50; 0.01 6.15 34.16; 0.01 4.10 32.95; 2.06 6.15 32.95; 2.06 4.10 31.74; 0.01 6.15 30.41; 2.06 4.10 28.60; 0.01 6.15 27.27; 0.01 4.10 26.05; 2.06 6.15 26.05; 2.06 4.10 24.84; 0.01 6.15 23.50; 2.07 4.12 21.68; 0.01 6.15 20.33; 0.02 4.10 19.11; 2.06 6.15 19.11; 2.06 4.08 17.91; 0.01 6.15 16.61; 2.06 8.20 49.36; 0.01 10.24 47.97; 0.01 8.20 46.75; 2.06 10.24 46.75; 2.06 8.20 45.54; 0.01 10.24 44.21; 2.06 8.20 42.40; 0.01 10.24 41.07; 0.01 8.20 39.85; 2.06 10.24 39.85; 2.06 8.20 38.64; 0.01 10.24 37.31; 2.06 8.20 35.50; 0.01 10.24 34.16; 0.01 8.20 32.95; 2.06 10.24 32.95; 2.06 8.20 31.74; 0.01 10.25 30.40; 2.06 8.20 28.60; 0.01 10.24 27.26; 0.01 8.19 26.05; 2.06 10.24 26.05; 2.06 8.19 24.84; 0.01 10.23 23.51; 2.06 8.17 21.68; 4.11 10.23 20.38; 0.01 8.19 19.11; 2.05 10.23 19.17; 2.06 8.21 17.91; 4.06 10.38 16.69; 0.01 3.07 6.00; 0.70 1.02 7.23; 0.01 3.07 8.47; 2.06 3.07 9.70; 0.02 3.07 10.92; 2.07 3.06 12.15; 0.02 3.07 13.39; 2.08 3.09 14.54; 1.38 5.12 6.00; 2.06 3.07 7.23; 1.38 5.12 8.47; 3.43 5.12 9.71; 1.38 5.12 10.93; 3.43 5.12 12.19; 1.39 5.12 13.41; 3.44 5.12 14.60; 0.01 9.22 6.00; 0.70 7.17 7.23; 0.01 9.22 8.47; 2.06 9.22 9.70; 0.01 9.22 10.92; 2.06 9.23 12.15; 0.01 9.22 13.39; 2.04 9.20 14.54; 2.75 7.17 6.00; 3.43 5.12 7.23; 2.75 7.17 8.47; 0.70 7.17 9.71; 2.74 7.17 10.93; 0.69 7.18 12.19; 2.74 7.17 13.41; 0.69 7.17 14.60; 1.38 11.27 6.00; 2.06 9.22 7.23; 1.38 11.27 8.47; 3.43 11.27 9.71; 1.38 11.28 10.94; 3.43 11.27 12.20; 1.38 11.28 13.43; 3.43 11.23 14.63; 2.75 1.02 6.00; 3.43 11.27 7.23; 2.75 1.02 8.47; 0.70 1.02 9.71; 2.75 1.01 10.94; 0.69 1.02 12.20; 2.75 1.01 13.43; 0.70 1.06 14.63"}, "run_times": ["structure search with the learned potential PET-MAD and D3 (138 atoms): 132 s on 16 vCPUs (Intel Xeon).", "r²SCAN+rVV10 relaxation of the stack in our DFT code (138 atoms): 570 s on 32 vCPUs (AMD EPYC).", "r²SCAN+rVV10 gating of the stack with frozen ions in our DFT code (138 atoms): 1,496 s on 32 vCPUs (AMD EPYC).", "r²SCAN+rVV10 gating of the stack with relaxed ions in our DFT code (138 atoms): 1,600 s on 60 vCPUs (AMD EPYC).", "r²SCAN+rVV10 dielectric response of the bulk crystal in our DFT code (6 atoms): 34 s on 16 vCPUs (AMD EPYC)."]}